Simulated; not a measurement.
{"formula": "TmVO4", "space_group": "I4_1/amd", "property": "band gap under pressure", "method": {"name": "r²SCAN, from cells of slightly less and more volume with the shape and atoms relaxed, at 0 K", "program": "our DFT code", "known_error": "In our tests of r²SCAN on nine mostly stiff crystals without moments, the gap's dE/d ln V was on average 1.0 eV from the measured one and its dE/dP 7 meV per GPa, though a soft crystal's error per GPa can be many times that; none of those tests used our PAW files with 4f in the core."}, "notes": ["With 4f held in the core, the band edges are those of the other electrons, and the real crystal may have a 4f level between them.", "The remaining notes are on the crystal's structure and ground state.", "Tm is calculated as trivalent, with its 4f electrons held in the core, so their moment and levels are left out. Its PAW file is pslibrary's, regenerated with an added f projector that was set by agreement with VASP.", "Tm's empty 4f level may really lie below the conduction band, and narrow the gap.", "The gap in r²SCAN is usually too narrow, unless a real 4f level lies inside it."], "structure": {"origin_choice": 2, "cell": {"a": 7.026, "c": 6.214}, "sites": [["Tm", "4a", 0, 0.75, 0.125], ["V", "4b", 0, 0.25, 0.375], ["O", "16h", 0, 0.0639, 0.199]], "relaxed_in": "r²SCAN", "starting_structure": "a calculated one from the Materials Project"}, "values": {"gap_slope_with_pressure_meV_per_GPa": 7.1, "gap_slope_with_log_volume_eV": -1.07, "least_direct_gap_slope_with_log_volume_eV": -1.07, "hydrostatic_bulk_modulus_GPa": 151}, "ground_state": {"method": "r²SCAN", "program": "our DFT code", "energy_above_hull_meV_per_atom": 0, "band_gap_eV": 3.32, "magnetic_order_without_4f_moments": "none"}, "notes_on_the_results": {"notes": ["With 2% less and more volume (steps of 0.02 in ln V), and the shape and atoms relaxed, the pressure changes by +3.18 and −2.87 GPa, which is a bulk modulus of 151 GPa. Each 1% of volume changes a by 0.39% and c by 0.23%.", "The r²SCAN gap changes by +23 meV when squeezed and by −20 meV when stretched, so dE/d ln V is −1.07 eV and dE/dP is 7.1 meV per GPa.", "The gap stays direct, so the least direct gap has nearly the same slope."]}, "run_times": {"this_property": ["Our DFT code, r²SCAN relaxation in a fixed cell, 5 runs (12 atoms, 256 k-points): from 6 s (1 step) to 12 s (4 steps) on 16 vCPUs (AMD EPYC), summing to 46 s.", "Our DFT code, r²SCAN single point with band energies, 3 runs (12 atoms, 4×4×4 k-mesh, bands at 38 k-points): 9 s each on 4 vCPUs (AMD EPYC), summing to 27 s.", "Together these used 14 vCPU-minutes."]}}